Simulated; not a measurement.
{"formula": "Rb3Np2ZrSe6", "space_group": "C2/m", "property": "magnetic ground state among collinear orders", "method": {"name": "r²SCAN+rVV10", "program": "dft", "known_error": "On compounds of Ce, Yb and the actinides in our tests, it told rightly whether a magnet has a net moment or is an antiferromagnet in 29 of 41, and gave moments to 30 of 43 that have no magnetic order."}, "notes": ["The moments are spins alone, and a site's is that within a sphere whose radius is about 0.4 of its atom's shortest bond.", "A label such as Se1 counts that element's sites, in the structure's order.", "The values with spin–orbit coupling rest on a further run, with no atom moved and the spins started along c. All the others leave it out. A small change in an actinide's spin doesn't show that the coupling matters little.", "The polarisation is averaged over about 0.1 eV.", "A partly filled 5f shell has several states in r²SCAN, and a calculation can end in one that is up to 0.1 eV per atom above the lowest, with another gap and another ranking of the magnetic orders. In our tests, r²SCAN's volumes for metals with moments on uranium, plutonium or americium ran from 6% too small to 15% too large.", "The moments on neptunium are the spins alone, without the orbital moment, which opposes the spin and is usually as large or larger. The real moments on neptunium, and their order, may be quite different, and in many such metals they vanish.", "r²SCAN+rVV10 can give a metal moments that are too large, or that the real one lacks, and can choose the wrong order."], "caution": "Some of these results are doubtful; see the notes after them.", "structure": {"cell": {"a": 7.31, "b": 12.53, "c": 8.269, "beta": 106.65}, "sites": [["Rb", "2a", 0, 0, 0], ["Rb", "4g", 0, 0.3303, 0], ["Np", "4h", 0, 0.1702, 0.5], ["Zr", "2d", 0, 0.5, 0.5], ["Se", "4i", 0.2523, 0, 0.6971], ["Se", "8j", 0.2274, 0.3414, 0.7002]], "relaxed_in": "r²SCAN+rVV10", "starting_structure": "a calculated one from the Alexandria database"}, "values": {"magnetic_order": "ferromagnetic", "kind_of_order_is_decided_in_this_method": false, "net_moment_μB_per_formula_unit": 9.0, "magnetisation_T": 0.29, "site_moments_μB": {"Np": 3.76, "Zr": 0.47, "Se1": -0.03}, "spin_polarisation_at_fermi_level_percent": 100, "whole_band_gap_of_the_insulating_spin_eV": 2.43, "with_spin_orbit": {"sizes_of_spin_moments_μB": {"Np": 3.61, "Zr": 0.49}, "net_spin_moment_μB_per_formula_unit": 8.75}, "without_it_on_the_same_k_points": {"sizes_of_spin_moments_μB": {"Np": 3.77, "Zr": 0.47}, "net_spin_moment_μB_per_formula_unit": 9.0}, "list_of_orders": [{"order": "parallel spins", "energy_meV_per_magnetic_atom": 0}, {"order": "spins opposed in none of the Np–Zr pairs at 4.13 Å, none of the Np–Np pairs at 4.17 Å and all at 8.27 Å", "energy_meV_per_magnetic_atom": 0.0}, {"order": "spins opposed in none of the Np–Zr pairs at 4.13 Å, half of the Np–Np pairs at 4.17 Å and none at 8.27 Å", "energy_meV_per_magnetic_atom": 7.8}, {"order": "spins opposed in all of the Np–Zr pairs at 4.13 Å, all of the Np–Np pairs at 4.17 Å and none at 8.27 Å (0.2 μB on Zr)", "energy_meV_per_magnetic_atom": 173}]}, "ground_state": {"method": "r²SCAN+rVV10", "program": "dft", "energy_above_hull_meV_per_atom": 30}, "notes_on_the_results": {"notes": ["By their coarse meshes of k-points, the list's energies can be several meV off.", "The magnetic order is undecided, since the lowest states are too close to rank with confidence. One of them has opposed spins and no net moment, and the values are for another.", "No state is clearly lower than this one, of those found from 15 collinear starts. The list's distances and energies, per Np or Zr atom, are from rougher runs with fewer k-points, on the structure relaxed from parallel spins. With the full k-points, and relaxed only where that promised a gain, the best other state lies 0.2 meV per Np or Zr atom lower. That is so slight that parallel spins are shown by convention. The list leaves out further states, from +8.4 up.", "It is a half-metal, with its gap in the minority spin. DFT can miss strong correlation in the 5f bands of neptunium, so the real states at the Fermi level may be quite different."]}}